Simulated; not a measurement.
{"formula": "NaSm(SeO3)(SeO4)", "space_group": "P2_1/c", "property": "elastic stiffness", "method": {"name": "r²SCAN, from the stresses under small strains with the atoms relaxed, at 0 K", "program": "our DFT code", "known_error": "In our tests of r²SCAN on semiconductors and insulators without moments, the bulk modulus was typically 6% from the measured one (167 crystals), and the shear modulus 4%, mostly too high (57)."}, "notes": ["The remaining notes are on the crystal's structure and ground state.", "Sm is calculated as trivalent, with its 4f electrons held in the core, so their moment and levels are left out. Its PAW file is pslibrary's, regenerated with an added f projector that was set by agreement with VASP.", "Sm's empty 4f level may really lie below the conduction band, and narrow the gap.", "The gap in r²SCAN is usually too narrow, unless a real 4f level lies inside it."], "caution": "Some of these results are doubtful; see the notes after them.", "structure": {"cell": {"a": 10.628, "b": 6.915, "c": 8.265, "beta": 91.28}, "sites": [["Na", "4e", 0.0634, 0.1263, 0.3113], ["Sm", "4e", 0.4164, 0.6522, 0.6948], ["Se", "4e", 0.1601, 0.644, 0.4584], ["Se", "4e", 0.328, 0.1723, 0.5539], ["O", "4e", 0.0568, 0.6812, 0.953], ["O", "4e", 0.1166, 0.0276, 0.834], ["O", "4e", 0.1875, 0.5661, 0.6455], ["O", "4e", 0.3051, 0.7224, 0.4221], ["O", "4e", 0.3419, 0.1174, 0.3577], ["O", "4e", 0.4082, 0.5025, 0.1607], ["O", "4e", 0.4478, 0.1581, 0.0652]], "relaxed_in": "r²SCAN", "starting_structure": "a measured one from the Crystallography Open Database"}, "values": {"bulk_modulus_GPa": null, "shear_modulus_GPa": null, "young_modulus_GPa": null, "poisson_ratio": null, "elastically_stable": null, "elastic_constants_GPa": null, "density_g_per_cm3": 4.85}, "ground_state": {"method": "r²SCAN", "program": "our DFT code", "energy_above_hull_meV_per_atom": 0, "magnetic_order_without_4f_moments": "none"}, "notes_on_the_results": {"notes": ["A strain of about 1% moves atoms by up to 0.17 Å, too far for the stresses to be taken as linear in it, so there are no reliable elastic constants. The crystal is very soft along that motion, or unstable. Atoms of the site O5, counting that element's sites in the structure's order, move furthest, one of them roughly along a, under the strain ε₅ = −1.5%, ε₆ = +1.5% (x along a and y in the plane of a and b).", "A linear fit to the stresses all the same gives, in GPa, C₁₁ = 54.6, C₁₂ = 30.1, C₁₃ = 36.6, C₂₂ = 139, C₂₃ = 52.9, C₃₃ = 101, C₄₄ = 35.4, C₅₅ = 36.3, C₆₆ = 7.3, C₁₅ = 4.6, C₂₅ = −6.3, C₃₅ = 2.2, C₄₆ = 8.2 (atoms relaxed under strains of about 1%, x along a and y in the plane of a and b). Hill's mean of those gives a bulk modulus of 53.8 GPa and a shear modulus of 21.1 GPa. These numbers may be far off, and don't count as results."]}, "run_times": {"this_property": ["Our DFT code, r²SCAN relaxation in a fixed cell for the elastic constants, 8 runs (44 atoms, 36 k-points): from 26 s (6 steps) to 3.1 min (8 steps) on 16 vCPUs, summing to 12 min."]}}